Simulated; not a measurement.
{"formula": "V4Zn", "space_group": "I4/mmm", "property": "electric field gradients and quadrupole couplings", "method": {"name": "r²SCAN", "program": "dft", "known_error": "In our tests on 74 crystals, none a known magnet or with a U, 83 quadrupole couplings lay typically 10% from the measured ones, but small ones can be far off, and in four salts with nearly degenerate d orbitals Fe's Mössbauer splittings were mostly 1.6 to 3 times too large."}, "notes": ["The gradients are for atoms at rest. Vzz is the tensor's principal value of largest size. A coupling is the size of eQVzz/h, for the isotope's tabulated quadrupole moment Q (Stone, IAEA, INDC(NDS)-0833, 2021). A site's number counts its element's sites in the structure's order.", "The gradients are those of the magnetic state, whose order, uneven filling of the orbitals or slight distortion can give a site a gradient or an asymmetry that the structure's symmetry forbids. Where it makes a site's atoms differ, the largest is given. An NQR line leaves out the hyperfine field of that order, which would split it.", "The remaining notes are on the crystal's structure and ground state.", "r²SCAN can give a metal moments that are too large, or that the real one lacks, and can choose the wrong order."], "caution": "Some of these results are doubtful; see the notes after them.", "structure": {"cell": {"a": 3.036, "c": 14.903}, "sites": [["V", "4e", 0, 0, 0.2014], ["V", "4e", 0, 0, 0.3951], ["Zn", "2a", 0, 0, 0]], "relaxed_in": "r²SCAN", "starting_structure": "a calculated one from the Alexandria database"}, "values": {"sites": {"V1": {"Vzz_1e21_V_per_m2": 1.42, "asymmetry": 0.34, "Vzz_axis": "along c", "isotope": "51V", "quadrupole_coupling_size_MHz": 1.79, "highest_NQR_line_MHz": 0.379}, "V2": {"Vzz_1e21_V_per_m2": -0.57, "asymmetry": 0.92, "Vzz_axis": "at right angles to c", "isotope": "51V", "quadrupole_coupling_size_MHz": 0.714, "highest_NQR_line_MHz": 0.139}, "Zn": {"Vzz_1e21_V_per_m2": -1.6, "asymmetry": 0.02, "isotope": "67Zn", "quadrupole_coupling_size_MHz": 4.71, "highest_NQR_line_MHz": 1.41}}}, "ground_state": {"method": "r²SCAN", "program": "dft", "energy_above_hull_meV_per_atom": 17, "magnetic_order": "antiferromagnetic"}, "notes_on_the_results": {"notes": ["By Löwdin's projections, V1's d orbitals hold 4.03 electrons, and dxy + dx²−y² − (dxz + dyz)/2 − dz² is +0.03, with z along the axis of Vzz; V2's d orbitals hold 4.05 electrons, and dxy + dx²−y² − (dxz + dyz)/2 − dz² is −0.04, with z along the axis of Vzz. These counts move charge from anions to cations, so they compare only between sites with like neighbours, and to about 0.03 electron. A positive imbalance makes Vzz more positive, but uneven p orbitals, which aren't counted, often outweigh it.", "At Zn, a coarser mesh of k-points may change the gradient by up to a quarter, or by 0.04 × 10²¹ V/m² where it is small.", "Where the asymmetry is near 1, Vzz's sign and axis say little.", "The remaining notes are on the crystal's structure and ground state.", "In its magnetic order, a distortion strains the crystal by up to 0.6%, which is averaged out in the structure that is given."]}, "run_times": {"this_property": ["r²SCAN single point with electric field gradients, 2 runs (10 atoms, spin-polarised): 49 s (1,350 k-points) and 92 s (2,940 k-points) on 16 vCPUs (AMD EPYC).", "r²SCAN single point (10 atoms, 672 k-points, spin-polarised): 35 s on 16 vCPUs (AMD EPYC).", "Together these used 47 vCPU-minutes."]}}